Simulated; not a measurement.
{"formula": "NpPuS3", "space_group": "Pnma", "property": "relaxed structure and formation energy", "method": {"name": "r²SCAN", "program": "dft", "known_error": "On compounds of Pa to Cm in our tests, with or without rVV10, it missed over 50 measured formation enthalpies by 0.07 to 0.08 eV per atom and 147 volumes by 2.2% on average."}, "notes": ["A learned potential took the relaxation's first steps, and DFT finished it. No distortion of lower symmetry was looked for, except any that an order of spins or orbitals brings, so the crystal may be unstable against one.", "The values with spin–orbit coupling rest on a further run, with no atom moved and the spins started along c. All the others leave it out. With Pa to Cm we haven't tested the coupling's effect on the formation energy against measurement, and it can differ much between functionals and between programs.", "The hull is built from a list of measured and predicted phases of these elements, in the same method. Most of those were relaxed by a learned potential and then loosely by DFT, which in a few left the potential's cell as it was.", "In our tests the cohesive energies of Th to Cm missed by up to 1 eV per atom.", "The density takes Pu's mass number as 244.", "A label such as S1 counts that element's sites, in the structure's order.", "Our list of phases has no other structure of this formula, so none was compared.", "A partly filled 5f shell has several states in r²SCAN, and a calculation can end in one that is up to 0.1 eV per atom above the lowest, with another gap and another ranking of the magnetic orders.", "The moments on neptunium and plutonium are the spins alone, without the orbital moment, which opposes the spin and is usually as large or larger. The real moments on neptunium and plutonium, and their order, may be quite different, or they may vanish. With five 5f electrons plutonium's real moment is about 1 μB at most, and with six it is zero, so a larger spin here doesn't mean a larger real moment.", "Neptunium and plutonium have no stable isotopes, so this crystal is radioactive.", "r²SCAN can give a metal moments that are too large, or that the real one lacks, and can choose the wrong order."], "caution": "Some of these results are doubtful; see the notes after them.", "values": {"formation_energy_eV_per_atom": -2.175, "energy_above_hull_meV_per_atom": 0, "cohesive_energy_eV_per_atom": 5.47, "band_gap_eV": 0.0, "states_at_fermi_level_per_eV_per_atom": 0.06, "unenhanced_sommerfeld_coefficient_mJ_per_K2_per_mol_of_atoms": 0.14, "density_g_per_cm3": 8.33, "volume_Å3_per_atom": 23.02, "magnetic_order": "ferromagnetic", "kind_of_order_is_decided_in_this_method": true, "net_moment_μB_per_formula_unit": 9.0, "formation_energy_with_spin_orbit_eV_per_atom": -2.121, "band_gap_with_spin_orbit_eV": 0.0, "states_at_fermi_level_with_spin_orbit_per_eV_per_atom": 0.09, "dimensions_of_bonding": 3, "is_polar": false, "nearest_neighbours_Å": {"Pu–S": 2.79, "Np–S": 2.81}, "neighbours": {"Np": "7 S at 2.81 to 2.95 Å", "Pu": "8 S (7 at 2.79 to 2.96 and 1 at 3.37 Å)", "S1": "3 Np (2 at 2.82 and 1 at 2.92 Å) and 2 Pu at 2.96 Å", "S2": "4 Pu (2 at 2.79 and 2 at 2.90 Å) and 1 Np at 2.86 Å", "S3": "3 Np (2 at 2.81 and 1 at 2.95 Å) and 2 Pu at 2.88 and 3.37 Å"}, "shortest_distances_of_other_pairs_Å": {"Pu–Pu": 3.92, "Np–Np": 3.99}, "lowest_mixture_of_other_formulas": [{"formula": "Np2S3", "space_group": "Pnma", "share_of_atoms": 0.5, "formation_energy_eV_per_atom": -2.181, "structure_is_from": "the Materials Project"}, {"formula": "Pu2S3", "space_group": "Pnma", "share_of_atoms": 0.5, "formation_energy_eV_per_atom": -2.167, "structure_is_by_analogy": true}], "energy_above_that_mixture_meV_per_atom": -1}, "structure": {"cell": {"a": 7.527, "b": 3.989, "c": 15.337}, "sites": [["Np", "4c", 0.2413, 0.25, 0.0405], ["Pu", "4c", 0.3758, 0.25, 0.7859], ["S", "4c", 0.1244, 0.25, 0.4283], ["S", "4c", 0.3446, 0.25, 0.2198], ["S", "4c", 0.4861, 0.25, 0.6057]], "relaxed_in": "r²SCAN", "before_relaxation": {"source": "a calculated one from the Alexandria database", "left_out_as_compressed": true, "compared_with": "the relaxed cell, which is over 3% larger"}}, "notes_on_the_results": {"notes": ["The states at the Fermi level are averaged over about 0.1 eV. Its bands overlap so little that this average may be what gives it most of them, so they and the Sommerfeld coefficient are only rough.", "Through its 7 S, Np shares a face with 1 Pu, edges with 6 Np and 4 Pu, and corners with 5 Pu. Through its 8 S, Pu shares faces with 1 Np and 4 Pu, edges with 4 Np, and corners with 5 Np and 4 Pu.", "The formation energy is relative to α-Np, distorted δ-Pu (not its usual form, antiferromagnetic in r²SCAN, unlike the real metal) and orthorhombic S₈.", "Any gap is under 0.05 eV, as the valence and conduction bands touch or nearly do. r²SCAN puts the filled 5f levels of neptunium and plutonium too high and the empty ones too low, which can close a gap, and then makes its magnetic order unreliable.", "With spin–orbit coupling any gap is at most 0.03 eV.", "Its bands, in r²SCAN, touch or overlap only slightly, and that functional can close a real gap."]}, "run_times": {"relaxation_and_ground_state": ["The learned potential PET-OMat, first guess at the structure, which DFT may not use (20 atoms): 18 s on 4 vCPUs (AMD EPYC).", "r²SCAN single point (20 atoms, 24 k-points, spin-polarised): 14 min on 4 vCPUs (Intel Xeon).", "r²SCAN single point, 20 runs (spin-polarised): from 81 s (20 atoms, 80 k-points, light settings) to 24 min (20 atoms, 200 k-points) on 16 vCPUs, summing to 2.6 h.", "r²SCAN relaxation, 2 runs (20 atoms, spin-polarised): 10 min (80 k-points, 6 steps) and 11 min (96 k-points, 10 steps) on 16 vCPUs (Intel Xeon).", "r²SCAN single point, with its SCF unconverged (40 atoms, 48 k-points, spin-polarised, light settings): 4.7 min on 16 vCPUs (AMD EPYC).", "r²SCAN single point with band energies, 3 runs (20 atoms, 200 k-points, spin-polarised): from 19 min (bands at 7 k-points) to 33 min (bands at 113 k-points) on 16 vCPUs, summing to 85 min.", "r²SCAN single point with density of states (20 atoms, 40 k-points, 320-point k-mesh for the density of states, spin-polarised): 5.9 min on 16 vCPUs (AMD EPYC).", "r²SCAN+SOC single point with density of states (20 atoms, 40 k-points, 320-point k-mesh for the density of states): 20 min on 16 vCPUs (AMD EPYC).", "r²SCAN+SOC single point with band energies (20 atoms, 40 k-points, bands at 19 k-points): 16 min on 16 vCPUs (AMD EPYC).", "Together these used 83 vCPU-hours."]}}